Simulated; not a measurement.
{"formula": "BaSn2O3", "space_group": "C2/m", "property": "Mössbauer parameters", "of": {"nucleus": "119Sn"}, "method": {"name": "r²SCAN+rVV10", "program": "dft", "known_error": "In our tests its isomer shifts missed 27 measured ones by 0.12 mm/s on average, and its splittings were typically a quarter off, and too large for tin(II)."}, "notes": ["The parameters are for atoms at rest. Velocities are for the γ ray of 23.87 keV. The splitting has the sign of eQVzz, for the excited level's tabulated quadrupole moment Q of −132 mb (Stone, IAEA, INDC(NDS)-0833, 2021). A site's number counts its element's sites in the structure's order.", "The isomer shift is against CaSnO₃ or SnO₂, from the density at the nucleus by a straight line that is fitted to the measured shifts of 27 sites. How well it ranks similar crystals hasn't been tested.", "Spin–orbit coupling is left out, which can move the gradients at and beside Sn. In our tests it moved some heavy elements' by next to nothing, and Bi's in Bi₂Se₃ by over half."], "caution": "The crystal's structure or ground state is in some doubt; see the notes after the results.", "structure": {"cell": {"a": 10.426, "b": 5.824, "c": 7.889, "beta": 101.26}, "sites": [["Ba", "4i", 0.1813, 0, 0.1084], ["Sn", "4i", 0.1266, 0, 0.6527], ["Sn", "4i", 0.4455, 0, 0.6823], ["O", "4i", 0.3026, 0, 0.8373], ["O", "8j", 0.0616, 0.2419, 0.8102]], "relaxed_in": "r²SCAN+rVV10", "starting_structure": "a calculated one from the Open Quantum Materials Database"}, "values": {"sites": {"Sn1": {"isomer_shift_mm_per_s": 2.3, "quadrupole_splitting_mm_per_s": 2.12, "Vzz_1e21_V_per_m2": -25.5, "asymmetry": 0.12, "Vzz_axis": "along c"}, "Sn2": {"isomer_shift_mm_per_s": 2.31, "quadrupole_splitting_mm_per_s": 1.53, "Vzz_1e21_V_per_m2": -18.4, "asymmetry": 0.08, "Vzz_axis": "at 54° to its shortest bond (to O)"}}, "mean_isomer_shift_mm_per_s": 2.3}, "ground_state": {"method": "r²SCAN+rVV10", "program": "dft", "energy_above_hull_meV_per_atom": 145, "magnetic_order": "none"}, "notes_on_the_results": {"notes": ["By Löwdin's projections, Sn1's valence shell holds 1.44 s and 1.75 p electrons, of which the p orbital along the axis of Vzz holds 0.77 electrons, and the two across it 0.49 each on average; Sn2's valence shell holds 1.44 s and 1.70 p electrons, of which the p orbital along the axis of Vzz holds 0.73 electrons, and the two across it 0.49 each on average. These counts move charge from anions to cations, so they compare only between sites with like neighbours, and to about 0.03 electron. In our tests such counts followed large changes of a gradient, but not always those of about 10%. In a few test crystals an s electron was worth about +3.6 mm/s of shift, and a p electron −0.4.", "The remaining notes are on the crystal's structure and ground state.", "The crystal's relaxation began in space group C2 with 12 atoms in the primitive cell, and ended within 0.03 Å of the higher symmetry of space group C2/m.", "Another structure of this formula, one from OQMD in space group C2/c, lies 33 meV per atom below the crystal.", "In r²SCAN+rVV10, a gap as narrow as this crystal's is often half the real one, or less."]}, "run_times": {"this_property": ["r²SCAN+rVV10 single point with electric field gradients (12 atoms, 192 k-points): 15 s on 16 vCPUs (AMD EPYC).", "r²SCAN+rVV10 single point (12 atoms, 192 k-points): 20 s on 16 vCPUs (AMD EPYC).", "Together these used 9.3 vCPU-minutes."]}}